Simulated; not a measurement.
{"formula": "Sr(VO)2(PO4)2", "space_group": "Fdd2", "property": "magnetic ordering temperature, exchange couplings and magnons", "method": {"name": "r²SCAN+U (U = 1 eV on V) fit to collinear orders' energies, with a classical Monte Carlo", "program": "The DFT code and UppASD 6.0.2", "known_error": "On oxides and fluorides with a U it was mostly too low, and came within a quarter of the measured ordering temperature for 7 of 9 in our first test but only 1 of 11 in a second, where it gave 0.1 to 2 times the measured one, and it was far too high for a ferromagnetic iodide."}, "notes": ["These values belong to the calculated collinear order, which may well not be the real one, and another order would have others.", "The couplings are from the energies of collinear orders, with the relaxed crystal held. 20 runs were made, in cells of up to 60 atoms. The k-meshes have 16 to 32 points.", "The model leaves out anisotropy, which can hold a collinear order against a small gain.", "The Curie–Weiss temperature is much rougher than an ordering temperature, and can have the wrong sign where couplings compete.", "A coupling's neighbours are the number of such pairs that an atom of its first site has, on average.", "With the same couplings, quantum spins S would have mean-field and Curie–Weiss temperatures (S + 1)/S times as large as these classical ones.", "With a U the couplings and magnons may still be too strong. Classical spins order too low, which can hide that in the temperature.", "The remaining notes are on the crystal's structure and ground state.", "r²SCAN+U can choose the wrong magnetic order, or give one to a crystal that really has none.", "A U can give moments to a compound with one d electron that really has none, as it does the metal SrVO₃, and VO₂, whose ions really pair."], "caution": "Some of these results are doubtful; see the notes after them.", "values": {"curie_temperature_K": null, "mean_field_temperature_K": null, "curie_weiss_temperature_K": 6.4, "model_keeps_the_order": false, "magnon_bandwidth_meV": null, "mean_spins_with_what_they_induce_μB": {"V": 1.0}, "chief_couplings": [{"pair": "V–V", "distance_Å": 3.49, "neighbours": 2, "J_meV": 0.92}, {"pair": "V–V", "distance_Å": 4.4, "neighbours": 2, "J_meV": -0.2}, {"pair": "V–V", "distance_Å": 4.62, "neighbours": 1, "J_meV": -0.09}, {"pair": "V–V", "distance_Å": 6.15, "neighbours": 2, "J_meV": 0.13}, {"pair": "V–V", "distance_Å": 6.2, "neighbours": 2, "J_meV": -0.09}, {"pair": "V–V", "distance_Å": 6.2, "neighbours": 2, "J_meV": 0.07}, {"pair": "V–V", "distance_Å": 6.97, "neighbours": 2, "J_meV": 0.03}, {"pair": "V–V", "distance_Å": 7.12, "neighbours": 2, "J_meV": 0.01}]}, "structure": {"cell": {"a": 11.893, "b": 15.986, "c": 7.257}, "sites": [["Sr", "8a", 0, 0, 0], ["V", "16b", 0.1108, 0.1185, 0.6051], ["P", "16b", 0.0002, 0.2094, 0.9948], ["O", "16b", 0.002, 0.0841, 0.4932], ["O", "16b", 0.0103, 0.1511, 0.8272], ["O", "16b", 0.0132, 0.3469, 0.6657], ["O", "16b", 0.103, 0.2324, 0.4849], ["O", "16b", 0.1056, 0.2654, 0.0053]], "relaxed_in": "r²SCAN+U (U = 1 eV on V)", "starting_structure": "a measured one from the Crystallography Open Database"}, "measured": ["The measured magnetic order is antiferromagnetic, down to 0.4 K, from heat capacity in magnetic fields, on a polycrystal (Nath et al., arXiv:0804.4667, 2008).", "The measured Néel temperature is 1.9 K, by heat capacity, on a polycrystal (Nath et al., arXiv:0804.4667, 2008).", "A real order can be non-collinear, or repeat over a longer distance than any of the few arrangements that are calculated."], "ground_state": {"method": "r²SCAN+U", "program": "dft", "energy_above_hull_meV_per_atom": 0, "magnetic_order": "ferromagnetic", "kind_of_order_is_decided_in_this_method": false}, "notes_on_the_results": {"notes": ["They are fitted to E = −Σ J e·e over pairs of unit vectors, so a positive J favours parallel spins. There are 12 couplings, out to 7.3 Å, which take in those of longer bonds. Of the couplings, 4 are too small to tell from none, and taken as none. The fit misses the energies by 0.01 meV per spin, where those energies span 2.0 meV per spin. With only 7 of the couplings it misses by 0.02, so the others may be standing in for something else, and the results are rough. One of the orders lies 0.08 meV per spin below the calculated order.", "All of one atom's couplings add up to: V +1.66 meV.", "Cooled in UppASD, the model ends in a spiral or canted state, 0.24 meV per spin below this order. That gain is 22.8% of the cooled state's energy. In that state the V–V pairs at 4.40 Å that are parallel in this order have a mean cosine of −0.22, and the V–V pairs at 6.20 Å that are parallel in this order have a mean cosine of −0.47.", "In a classical Monte Carlo (UppASD) the cooled state orders at 2.1 K, against 8.3 K in mean field. Since that state isn't the collinear order that was calculated, neither of its temperatures is given as a value.", "The remaining notes are on the crystal's structure and ground state.", "The magnetic order is undecided, since the lowest states are too close to rank with confidence.", "The gap depends on the order: in r²SCAN+U and on the same k-points, another state, with opposed spins and no net moment, has a gap that is 0.12 eV wider."]}, "run_times": {"this_property": ["r²SCAN+U single point, 19 runs (spin-polarised): from 21 s (30 atoms, 32 k-points) to 4.8 min (60 atoms, 18 k-points) on 16 vCPUs, summing to 32 min.", "r²SCAN+U single point (30 atoms, 32 k-points, spin-polarised): 2.4 min on 4 vCPUs (Intel Xeon).", "UppASD, classical Heisenberg Monte Carlo temperature scan with the model's ground state (4 spins and 30 couplings per cell, supercells of some thousands of spins): 31 s on 16 vCPUs (AMD EPYC).", "Together these used 8.7 vCPU-hours."]}}